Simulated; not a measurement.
{"formula": "BaSn2S5", "space_group": "Pccn", "property": "an insulator's quasiparticle gap, as photoemission measures it", "method": {"name": "a repeat of G₀W₀, starting from the crystal as relaxed in r²SCAN+rVV10", "program": "VASP 6.6.1", "settings": {"start": "r²SCAN"}, "as_run": ["VASP couldn't repeat G₀W₀ from r²SCAN. Its runs for the basis gave no result. GW on this cell needed more memory than we give it."], "the_first_calculation_in_general": "One step of many-body perturbation theory corrects a starting functional's band edges for screened exchange and correlation. Excitons, phonons and spin–orbit coupling, which usually lower absorption edges, are left out. Started from r²SCAN it averaged 0.1 eV above 24 simple solids' measured gaps, and started from HSE06 0.3, scattering by 0.2. From r²SCAN, shallow filled d levels left gaps too narrow, by 1.4 eV in CuCl and 0.5 in ZnO, probably partly because our basis is incomplete. Our DFT code calculates the quasiparticle levels. Our own scripts extrapolate them in plane waves and k-points, interpolate the corrections onto the crystal's denser bands, and for heavy atoms may estimate spin–orbit coupling from its effect in r²SCAN."}, "structure": {"cell": {"a": 6.673, "b": 10.693, "c": 11.352}, "sites": [["Ba", "4c", 0.25, 0.25, 0.1979], ["Sn", "8e", 0.2463, 0.5597, 0.4716], ["S", "4d", 0.25, 0.75, 0.3438], ["S", "8e", 0.0499, 0.5287, 0.6505], ["S", "8e", 0.0708, 0.1357, 0.4364]], "relaxed_in": "r²SCAN+rVV10", "starting_structure": "a measured one from the Crystallography Open Database"}, "values": {}, "notes_on_the_results": {"notes": ["VASP couldn't repeat G₀W₀ from r²SCAN. Its runs for the basis gave no result. GW on this cell needed more memory than we give it.", "On its main run's k-points VASP gives 2.82 eV and our DFT code 2.81. VASP's figure is set aside, since the two codes' PAW files differ in so small a basis."]}, "run_times": {"this_calculation": ["VASP, G₀W₀@r²SCAN quasiparticle energies with their ground state, 2 runs (32 atoms, 2 k-points): 55 min (1,980 bands, 100 eV screening cutoff) and 56 min (2,160 bands, 105 eV screening cutoff) on 60 vCPUs (AMD EPYC).", "VASP, G₀W₀@r²SCAN quasiparticle energies with their ground state, out of memory (32 atoms, 2 k-points, 165 eV screening cutoff): 74 s on 60 vCPUs (Intel Xeon).", "Together these used 113 vCPU-hours."]}}